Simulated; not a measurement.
{"formula": "Sb2O3", "space_group": "Pccn", "property": "band gap under pressure", "method": {"name": "r²SCAN, from cells of slightly less and more volume with the shape and atoms relaxed, at 0 K", "program": "dft", "known_error": "In our tests of r²SCAN on nine mostly stiff crystals without moments, the gap's dE/d ln V was on average 1.0 eV from the measured one and its dE/dP 7 meV per GPa, though a soft crystal's error per GPa can be many times that."}, "notes": ["The slopes leave out spin–orbit coupling, which can change them.", "The remaining notes are on the crystal's structure and ground state.", "The gap in r²SCAN is typically 20 to 30% too narrow, by our tests."], "caution": "Some of these results are doubtful; see the notes after them.", "structure": {"cell": {"a": 5.029, "b": 12.519, "c": 5.438}, "sites": [["Sb", "8e", 0.0465, 0.1274, 0.1786], ["O", "4c", 0.25, 0.25, 0.0247], ["O", "8e", 0.152, 0.0592, 0.8567]], "relaxed_in": "r²SCAN", "starting_structure": "a measured one from the Crystallography Open Database"}, "values": {"gap_slope_with_pressure_meV_per_GPa": null, "gap_slope_with_log_volume_eV": null, "least_direct_gap_slope_with_log_volume_eV": null, "hydrostatic_bulk_modulus_GPa": 21.7}, "measured": ["The measured bulk modulus is 27 ± 2 GPa, from a fitted equation of state (Sans et al., 2021).", "A bulk modulus that is fitted to volumes under pressure depends on how fast the fit lets it rise with pressure, and can be off by several per cent. At room temperature it also tends to lie below its value at 0 K.", "Measured: bulk modulus 40 GPa (orthorhombic beta (valentinite), powder, 300 K, synchrotron XRD in diamond anvil cell)."], "ground_state": {"method": "r²SCAN", "program": "dft", "energy_above_hull_meV_per_atom": 0, "band_gap_eV": 2.66, "band_gap_with_spin_orbit_eV": 2.65, "magnetic_order": "none"}, "notes_on_the_results": {"notes": ["With 2% less and more volume (steps of 0.02 in ln V), and the shape and atoms relaxed, the pressure changes by +0.47 and −0.40 GPa, which is a bulk modulus of 21.7 GPa. Each 1% of volume changes a by 0.62%, b by 0.23% and c by 0.14%.", "The r²SCAN gap changes by −121 meV when squeezed and by +15 meV when stretched. Those make no single slope. The squeezed side alone gives a dE/d ln V of 6.04 eV and the stretched side 0.75, and neither counts as a result.", "The least direct gap changes by −121 meV when squeezed and by +15 meV when stretched. Those make no single slope. The squeezed side alone gives a dE/d ln V of 6.04 eV and the stretched side 0.75, and neither counts as a result."]}, "run_times": {"this_property": ["r²SCAN relaxation in a fixed cell, 6 runs (20 atoms, 120 k-points): from 10 s (1 step) to 26 s (5 steps) on 16 vCPUs (AMD EPYC), summing to 1.8 min.", "r²SCAN single point with band energies, 3 runs (20 atoms, 36 k-points, bands at 33 k-points): 8 to 11 s each on 16 vCPUs (AMD EPYC), summing to 27 s.", "Together these used 36 vCPU-minutes."]}}